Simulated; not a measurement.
{"formula": "LaV3O9", "space_group": "P2_1/m", "property": "large polarons", "method": {"name": "r²SCAN, by Fröhlich's model and Feynman's solution of it, from the band masses, the Born charges and the vibrations at Γ", "program": "dft", "known_error": "In our tests on six simple semiconductors and halides, the electrons' coupling lay within 20% of the value that follows from measurements in five (listed by Devreese, arXiv:cond-mat/0004497) and was half of it in CuCl (whose measured phonon we took from memory), and holes, edges of d or f bands and compounds of Pb, Bi or Po weren't tested."}, "notes": ["Masses are in electron masses, at the polar phonons' energy from each band edge, and α is the Fröhlich coupling. The model leaves out short-range forces, which can trap a carrier whatever its α.", "Here k is in the reciprocal vectors of the cell that is given.", "The remaining notes are on the crystal's structure and ground state.", "In our tests on thirteen oxides of pentavalent V, the gap in r²SCAN was from 13% narrower than the measured one to 30% wider, and more often wider."], "structure": {"cell": {"a": 4.973, "b": 9.49, "c": 7.44, "beta": 100.25}, "sites": [["La", "2e", 0.0787, 0.25, 0.0011], ["V", "2e", 0.7359, 0.25, 0.3488], ["V", "4f", 0.4439, 0.5725, 0.3011], ["O", "2e", 0.0656, 0.25, 0.3534], ["O", "2e", 0.6143, 0.25, 0.125], ["O", "2e", 0.7168, 0.25, 0.723], ["O", "4f", 0.2225, 0.009, 0.1443], ["O", "4f", 0.2821, 0.1097, 0.7816], ["O", "4f", 0.3881, 0.5925, 0.5598]], "relaxed_in": "r²SCAN", "starting_structure": "a calculated one from the Materials Project"}, "values": {"electron_frohlich_coupling": 4.93, "electron_polaron_binding_meV": 292, "electron_polaron_mass_m_e": null, "hole_frohlich_coupling": 6.89, "hole_polaron_binding_meV": null, "hole_polaron_mass_m_e": null, "mean_longitudinal_polar_phonon_meV": 57}, "ground_state": {"method": "r²SCAN", "program": "dft", "energy_above_hull_meV_per_atom": 14, "magnetic_order": "none"}, "notes_on_the_results": {"notes": ["ε∞ is 4.30 and ε₀ is 13.9, and 1/ε∞ − 1/ε₀, as a mean over directions, is 0.159. The longitudinal polar modes that screen most lie between 20 and 125 meV. One mean stands for them only roughly.", "Electrons, at the zone-boundary point k = (0.5, 0, 0): the conductivity mass is 2.9, and α uses ⟨√m⟩² = 3.5. Summed over the polar modes, α is 4.93, and with a mean phonon of 55 meV the length √(ħ/2mω) is 4.4 Å. The polaron is bound by 292 meV, and its mass is 17. With the band's anisotropy, the coupling adds to the polaron's mass, to first order, as α = 6.92 would in a round band. By direction and band, the masses run from about 1.1 to 13 or more, so one mass stands for them only roughly. The polaron's mass counts as no value, since at so strong a coupling it rises steeply with any error in α, and the carrier may trap itself.", "Holes, at the zone-boundary point k = (0, 0, 0.5): the conductivity mass is 5.1, and α uses ⟨√m⟩² = 6.6. Summed over the polar modes, α is 6.89, and with a mean phonon of 54 meV the length √(ħ/2mω) is 3.2 Å. The polaron is bound by 433 meV, and its mass is 290. With the band's anisotropy, the coupling adds to the polaron's mass, to first order, as α = 9.93 would in a round band. By direction and band, the masses run from about 2.3 to 250 or more, so one mass stands for them only roughly. The polaron's binding and mass count as no value, since so strongly coupled a carrier may well trap itself and hop, which a large polaron's model doesn't describe. Many carriers would lie further from the edge than the band was followed, so the conductivity mass and the polaron's mass are rough. At the zone-boundary point k = (0.5, 0, 0) the valence bands are within 0.03 eV of this edge, which a parabola with that conductivity mass wouldn't be, so the holes' values are rough.", "Each band within 0.12 eV of an edge is calculated out to 0.4 Å⁻¹ from it, and interpolated smoothly between the calculated directions. The conductivity mass is from the carriers' mean squared speed in those bands, by Boltzmann's weights. Their kT is set to two fifths of the phonons' energy, so that a parabolic band's current would be carried at that energy.", "For the coupling and the range of masses, a band is taken as a parabola in each direction, which understates α and the polaron's mass where it flattens further out. Where it doesn't reach the phonons' energy, the parabola is fitted where it comes nearest to that, and is rough. In the coupling, a split-off band counts by its Boltzmann factor at 300 K, or is left out if it's over 0.04 eV away and flat in some direction. A polaron's mass is the conductivity mass times the factor that Feynman's whole solution gives for the ellipsoid that best fits its band."]}, "run_times": {"this_property": ["r²SCAN DFPT Γ-point phonons, permittivity and Born charges with their ground state (26 atoms, 48 k-points): 3.7 min on one H100 GPU.", "r²SCAN single point with band energies, 2 runs (26 atoms, 24 k-points, bands at 105 k-points): 12 to 25 s each on 16 vCPUs (AMD EPYC).", "r²SCAN single point with band energies, 3 runs (26 atoms, 24 k-points): from 11 s (bands at 10 k-points) to 3.8 min (bands at 169 k-points) on 4 vCPUs, summing to 4.2 min.", "Together these used 26 vCPU-minutes and 3.7 min of an H100."]}}